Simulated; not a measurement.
{"subject": "Segregation of Ta in place of Al to the Σ5 (310)[001] symmetric tilt boundary of NiAl (CsCl type)", "series": ["Guests in place of Al at the Σ5 (310)[001] symmetric tilt boundary of NiAl (CsCl type), in which the guest changes", "Ta in place of Al at the grain boundaries of NiAl (CsCl type), in which the boundary changes"], "method": "Plane-wave PAW r²SCAN, at a cutoff of 480 eV, with no spin–orbit coupling, zero-point energy or entropy. The periodic cell has 168 sites and one guest for every 0.78 nm² of the boundary, 8.6 Å from its images. Its size is fixed, and its second boundary, whose atoms are held, is 13.1 Å away. The learned potential PET-MAD proposed forms at the boundary from 34 starts. r²SCAN relaxed 4 of those forms, mostly the likeliest to be lowest. The perfect crystal, in a cell of 128 sites, was searched likewise. Throughout, the perfect crystal included, the guest replaces one Al atom. It may prefer another sort of site, which isn't compared here. A guest beside a vacancy wasn't tried, and a large one may lie lower there. Relaxations ran to 0.015 eV/Å, looser than the program's default, on 5 k-points with a Gaussian smearing of 0.25 eV. Each energy is a single point on 28 k-points, at a smearing of 0.15 eV, with a search for lower electronic states, extrapolated to no smearing. In those the program solves a few k-points and interpolates to the rest, which isn't its default, and the search's trials take a coarser mesh. The other cells' meshes are about as dense. The other methods are such single points on r²SCAN's lowest structures, scaled to their own volume of NiAl: PBEsol (360 eV, lengths × 0.9993) and RPBE (360 eV, lengths × 1.0186). Neighbours are an element's atoms up to 1.25 times as far as its nearest. A Bader charge is left out where the program warned that the basins are ill-defined. A segregation energy is a form's energy less that of the guest's lowest form in the perfect crystal, so a negative one means that the boundary binds it. Whether the guest would dissolve or precipitate isn't tested.", "known_errors": "In our tests on 6 cases in conducting compounds, twice the area moved the lowest segregation energy by 0.03 eV on average (3% of the mean size, and at most 0.05 eV), and the change in the work of separation by 0.02 eV on average (2% of the mean size, and at most 0.03 eV). Harder searches on other potentials found a form over 0.05 eV lower, in the bulk or at the boundary, in 1 of 20 random cases, and on the faces in 1 of 20. The wider cells were of NiAl, RuAl and TiN, the searches were in those, ZrN and TaN, and neither had a silicide or an antisite.", "lab_check": "Too few measurements could be compared to pass or fail our segregation energies in conducting compounds. Against the only one, a loosely measured free energy in NiAl, r²SCAN bound the guest too strongly, by 438% of the measured size.", "clean_boundary": {"method": "r²SCAN", "crystal": "CsCl type", "sigma": 5, "disorientation_deg": 36.87, "energy_J_m2": 1.22, "excess_volume_A": 0.39, "work_of_separation_J_m2": 3.52, "roomiest_hole_radius_A": 2.18, "roomiest_hole_radius_in_the_bulk_A": 1.6, "repeat_in_coincidence_cells": 1, "found_by": "A search of 664 trials on interatomic potentials, ranked by the learned PET-MAD, varied the grains' slide, the boundary's number of atoms and its repeat, at the crystal's composition. r²SCAN relaxed the lowest candidates, and this is the lowest of those that ended soundly, or the simplest that ties with it."}, "in_the_perfect_crystal": [{"form": "in place of Al", "r²SCAN": {"site_without_the_guest": {"neighbours": "8 Ni at a mean 2.48 Å and 6 Al at a mean 2.86 Å", "Voronoi_volume_A3": 11.7}, "guest_to_neighbours_A": {"Ni": [2.51, 2.51, 2.51, 2.51, 2.51, 2.51, 2.51, 2.51], "Al": [2.9, 2.9, 2.9, 2.9, 2.9, 2.9]}, "guest_Voronoi_volume_A3": 12.2, "largest_move_of_the_host_A": 0.04, "guest_Bader_charge_e": 1.15}}], "at_the_boundary": [{"form": "in place of Al, 1.9 Å from the plane", "such_places_per_nm2": 7.71, "r²SCAN": {"site_without_the_guest": {"neighbours": "8 Ni at a mean 2.51 Å and 5 Al at a mean 2.89 Å", "Voronoi_volume_A3": 12.5}, "guest_to_neighbours_A": {"Ni": [2.47, 2.47, 2.57, 2.57, 2.58, 2.58, 2.61, 2.61], "Al": [2.87, 2.9, 2.9, 2.95, 3.15]}, "guest_Voronoi_volume_A3": 13.3, "largest_move_of_the_host_A": 0.14, "segregation_energy_eV": -0.52}}, {"form": "in place of Al, on the plane (the roomiest site)", "such_places_per_nm2": 3.86, "r²SCAN": {"site_without_the_guest": {"neighbours": "8 Ni at a mean 2.59 Å and 6 Al at a mean 2.96 Å", "Voronoi_volume_A3": 13.8}, "guest_to_neighbours_A": {"Ni": [2.62, 2.62, 2.62, 2.62, 2.62, 2.62, 2.62, 2.62], "Al": [2.89, 2.89, 2.9, 2.9, 3.1, 3.1]}, "guest_Voronoi_volume_A3": 14.1, "largest_move_of_the_host_A": 0.05, "segregation_energy_eV": -0.39}}, {"form": "in place of Al, 2.9 Å from the plane (the tightest site)", "such_places_per_nm2": 7.71, "r²SCAN": {"site_without_the_guest": {"neighbours": "8 Ni at a mean 2.45 Å and 6 Al at a mean 2.90 Å", "Voronoi_volume_A3": 11.5}, "guest_to_neighbours_A": {"Ni": [2.45, 2.45, 2.48, 2.48, 2.51, 2.51, 2.55, 2.55], "Al": [2.9, 2.9, 2.9, 2.94, 2.95, 3.01]}, "guest_Voronoi_volume_A3": 12.1, "largest_move_of_the_host_A": 0.13, "segregation_energy_eV": -0.24}}, {"form": "in place of Al, 1.3 Å from the plane", "such_places_per_nm2": 7.71, "r²SCAN": {"site_without_the_guest": {"neighbours": "6 Ni at a mean 2.48 Å and 6 Al at a mean 2.79 Å", "Voronoi_volume_A3": 12.9}, "guest_to_neighbours_A": {"Ni": [2.48, 2.48, 2.53, 2.53, 2.61, 2.61], "Al": [2.56, 2.89, 2.9, 2.9, 2.9, 2.92]}, "guest_Voronoi_volume_A3": 14.0, "largest_move_of_the_host_A": 0.21, "segregation_energy_eV": 0.31}}], "lowest_form": {"segregation_energy_eV": {"r²SCAN": -0.52, "PBEsol": -0.46, "RPBE": -0.4}, "agreement": "The methods agree on the sign. In r²SCAN, PBEsol and RPBE the boundary binds the guest. They span 0.12 eV, or 23% of the largest."}, "cohesion": {"method": "The cell is parted at the weakest cut that was found for the clean boundary (others may be as weak) by 13 Å of vacuum, with a dipole correction, and relaxed. The change in the work of separation is the guest's energy on the faces less that in its lowest form at the boundary (Rice and Wang's measure), so a positive one strengthens it and a negative one embrittles it. This is ideal brittle parting, with no plasticity, and it matters only as far as the guest gathers there. r²SCAN relaxed 3 of the potential's forms on the faces.", "lab_check": "Too few measurements could be compared to pass or fail our changes to cohesion in conducting compounds. r²SCAN had the right sign for 0 of 2 guests that mechanical tests find to strengthen NiAl's boundaries, or for 2 of 2 with the guest left where the cut finds it. No other compound was checked.", "doubts": ["Some of these results are doubtful; see the notes after them."], "with_the_guest_in_its_lowest_form_on_or_just_under_either_face": {"form": "in place of Al, 3.5 Å beneath the outermost plane of a face that ends in Ni", "r²SCAN": {"site_without_the_guest": {"neighbours": "8 Ni at a mean 2.45 Å and 6 Al at a mean 2.86 Å", "Voronoi_volume_A3": 11.4}, "guest_to_neighbours_A": {"Ni": [2.42, 2.42, 2.49, 2.49, 2.52, 2.52, 2.53, 2.53], "Al": [2.89, 2.89, 2.9, 2.9, 2.9, 2.93]}, "guest_Voronoi_volume_A3": 12.0, "largest_move_of_the_host_A": 0.11, "guest_Bader_charge_e": 1.15, "change_in_work_function_eV": 0.01, "segregation_energy_eV": -0.29}, "change_in_work_of_separation_eV_per_guest": {"r²SCAN": 0.22, "PBEsol": 0.19, "RPBE": 0.14}, "at_this_coverage": {"r²SCAN": {"J_m2": 0.05, "percent_of_the_clean_work": 1.3}}, "agreement": "The methods agree on the sign. In r²SCAN, PBEsol and RPBE it raises the work of separation of the boundary. They span 0.08 eV, or 36% of the largest."}, "with_the_guest_left_where_that_cut_finds_it": "the same form", "notes_on_the_results": {"doubts": ["In r²SCAN, on the faces, the cell without the guest is magnetic, which may be an artefact."]}}, "structure": {"about": "The lowest form at the boundary, relaxed in r²SCAN, in Å, from the guest outwards. The boundary is normal to z.", "cell": [[8.591, 0.0, 0.0], [0.0, 9.056, 0.0], [0.0, 0.0, 26.144]], "atoms": "Ta 0.00 0.00 0.00; Ni 1.51 1.89 0.50; Ni -1.51 1.89 0.50; Ni -1.43 -1.16 1.79; Ni 1.43 -1.16 1.79; Ni -1.43 0.81 -1.98; Ni 1.43 0.81 -1.98; Ni 1.42 -1.82 -1.22; Ni -1.42 -1.82 -1.22; Al 0.00 -2.84 0.45; Al 2.90 -0.06 -0.09; Al -2.90 -0.06 -0.09; Al 0.00 2.68 -1.23; Al 0.00 -0.95 -3.01; Al 0.00 -0.15 3.60; Ni 1.42 1.69 2.85; Ni -1.42 1.69 2.85; Al 0.00 3.56 1.70; Al -2.87 -2.78 0.45; Al 2.87 -2.78 0.45; Al 2.88 2.67 -1.27; Al -2.88 2.67 -1.27; Al 0.00 -2.86 3.02; Al 0.00 1.71 -3.87; Al 0.00 -3.68 -2.15; Al 2.86 -0.96 -3.02; Al -2.86 -0.96 -3.02; Al -2.87 -0.15 3.61; Al 2.87 -0.15 3.61; Ni -1.46 4.43 -0.32; Ni 1.46 4.43 -0.32; Ni 4.30 1.87 0.50; Ni -4.29 -1.13 1.76; Ni 4.29 0.81 -2.03; Ni -4.30 -1.84 -1.24; Ni 1.43 3.57 -3.05; Ni -1.43 3.57 -3.05; Al -2.88 3.60 1.74; Al 2.88 3.60 1.74; Ni 1.43 -0.08 -4.83; Ni -1.43 -0.08 -4.83; Ni 1.43 -2.76 -3.98; Ni -1.43 -2.76 -3.98; Al -2.88 -2.86 3.01; Al 2.88 -2.86 3.01; Al 2.86 1.72 -3.89; Al -2.86 1.72 -3.89; Al 2.86 -3.67 -2.15; Al -2.86 -3.67 -2.15; Al 0.00 2.56 4.61; Ni -1.44 -1.91 4.70; Ni 1.44 -1.91 4.70; Ni -4.29 1.70 2.86; Ni 1.43 0.75 5.45; Ni -1.43 0.75 5.45; Ni -1.42 4.34 3.73; Ni 1.43 4.34 3.73; Al 2.86 2.56 4.61; Al -2.86 2.56 4.61; Al 0.00 -1.86 -5.78; Ni 4.30 4.43 -0.31; Ni 4.29 3.58 -3.06; Ni 1.43 2.62 -5.69; Ni -1.43 2.62 -5.69; Ni 4.29 -0.08 -4.82; Ni 4.29 -2.76 -3.97; Al 0.00 -1.02 6.46; Al 0.00 4.46 -4.85; Ni -4.30 -1.92 4.71; Al 0.00 0.81 -6.63; Al 2.86 -1.86 -5.78; Al -2.87 -1.86 -5.78; Al 0.00 -3.76 5.58; Ni 4.30 0.75 5.47; Al 2.86 -1.02 6.47; Al -2.86 -1.02 6.47; Ni -4.30 4.34 3.74; Al 2.86 4.47 -4.85; Al -2.86 4.47 -4.85; Al 2.86 0.81 -6.62; Al -2.87 0.81 -6.62; Al 2.86 -3.76 5.58; Al -2.86 -3.76 5.58; Ni 1.43 3.47 6.43; Ni -1.43 3.47 6.43; Al 0.00 1.66 7.30; Ni 4.29 2.62 -5.69; Ni 1.43 -3.69 -6.65; Ni -1.43 -3.69 -6.65; Ni 1.43 -0.96 -7.63; Ni -1.44 -0.96 -7.63; Al 2.86 1.66 7.30; Al -2.86 1.66 7.31; Ni 1.43 -2.82 7.39; Ni -1.43 -2.82 7.39; Al 0.00 3.54 -7.52; Ni 1.43 -0.12 8.26; Ni -1.43 -0.12 8.26; Ni 4.29 3.47 6.42; Ni 1.43 1.68 -8.40; Ni -1.44 1.68 -8.40; Ni 4.29 -3.69 -6.65; Al 2.86 3.54 -7.52; Al -2.87 3.54 -7.52; Ni 4.29 -0.96 -7.63; Al 0.00 -2.80 -8.46; Ni 4.29 -2.83 7.40; Ni 4.29 -0.12 8.26; Al 0.00 4.40 8.24; Al 2.86 -2.80 -8.46; Al -2.87 -2.80 -8.46; Al 0.00 -1.91 9.20; Al 0.00 -0.09 -9.52; Ni 1.43 2.58 9.10; Ni -1.43 2.58 9.10; Ni 4.29 1.68 -8.40; Al 2.86 4.40 8.24; Al -2.86 4.40 8.24; Al 2.86 -1.91 9.20; Al -2.86 -1.91 9.20; Al 2.86 -0.09 -9.52; Al -2.87 -0.09 -9.52; Al 0.00 0.78 10.05; Ni 4.29 2.58 9.10; Al 0.00 2.62 -10.09; Ni 1.43 -1.95 -10.19; Ni -1.44 -1.95 -10.19; Al 2.86 0.78 10.05; Ni 1.43 4.48 -9.36; Al -2.87 0.78 10.05; Ni -1.44 4.48 -9.36; Al 2.86 2.62 -10.09; Al -2.87 2.62 -10.09; Ni 1.43 -3.73 10.05; Ni -1.43 -3.73 10.05; Ni 1.43 -0.99 11.04; Ni -1.43 -0.99 11.04; Ni 4.29 -1.95 -10.19; Ni 4.29 4.48 -9.36; Al 0.00 3.52 10.93; Ni 1.43 0.92 -11.37; Ni -1.44 0.92 -11.37; Ni 4.29 -3.73 10.05; Al 2.86 3.52 10.93; Al -2.87 3.52 10.93; Ni 4.29 -0.98 11.04; Al 0.00 -3.75 -11.37; Ni 1.43 1.67 11.81; Ni -1.44 1.67 11.81; Ni 4.29 0.92 -11.37; Al 0.00 -2.82 11.87; Al 2.86 -3.75 -11.37; Al -2.87 -3.75 -11.37; Al 2.86 -2.82 11.86; Al -2.87 -2.82 11.86; Ni 4.29 1.67 11.81; Ni 1.43 -1.95 -12.55; Ni -1.44 -1.95 -12.55; Al 0.00 2.62 -12.64; Al 0.00 -0.09 12.92; Al 2.86 2.62 -12.64; Al -2.87 2.62 -12.64; Al 2.86 -0.09 12.92; Al -2.87 -0.09 12.92; Ni 4.29 -1.95 -12.55; Ni 1.43 4.47 12.77; Ni -1.44 4.47 12.77; Ni 4.29 4.48 12.77"}, "run_times": ["relaxations with the learned potential PET-MAD, which propose the guest's sites, 3 runs (128 to 168 atoms): 55 to 221 s each on 16 vCPUs (AMD EPYC, Intel Xeon).", "r²SCAN relaxation, 8 runs (128 to 168 atoms): 86 to 260 s each on 8 vCPUs (AMD EPYC).", "r²SCAN single point, with a search for lower electronic states, in the DFT code, 9 runs (128 to 168 atoms): 30 to 122 s each on one H200.", "PBEsol stresses of the perfect crystal, for its lattice, in the DFT code (2 atoms): 5 s on 16 vCPUs (AMD EPYC).", "PBEsol single point, with a search for lower electronic states, in the DFT code, 5 runs (128 to 168 atoms): 21 to 35 s each on one H200.", "PBEsol single point, with a search for lower electronic states, in the DFT code (128 atoms): 56 s on 16 vCPUs (AMD EPYC).", "RPBE stresses of the perfect crystal, for its lattice, in the DFT code (2 atoms): 7 s on 16 vCPUs (AMD EPYC).", "RPBE single point, with a search for lower electronic states, in the DFT code, 2 runs (128 to 168 atoms): 19 to 42 s each on one H100.", "RPBE single point, with a search for lower electronic states, in the DFT code (128 atoms): 88 s on 16 vCPUs (AMD EPYC).", "RPBE single point, with a search for lower electronic states, in the DFT code, 3 runs (168 atoms): 21 to 38 s each on one H200.", "r²SCAN relaxation, 4 runs (168 atoms): 24 to 29 s each on one H200.", "r²SCAN relaxation (168 atoms): 31 s on one H100.", "r²SCAN single point, with a search for lower electronic states, in the DFT code (168 atoms): 107 s on one H100."]}